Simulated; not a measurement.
{"formula": "La3MoO7", "space_group": "P2_12_12_1", "property": "vacancy", "of": {"defect": "O vacancy", "site": ["O", "4a", 0.2113, 0.9625, 0.8709], "charge": 0}, "method": {"name": "r²SCAN+U (U = 2.7 eV on Mo) supercell, relaxed in a fixed cell", "program": "dft", "known_error": ""}, "notes": ["It is in an antiferromagnetic supercell of 88 atoms that repeats every 10.9 Å.", "With a U, the energy of elemental O has a shift that is fitted to measured formation enthalpies.", "In the compound the chemical potential of O is at most its element's, and wherever it is lower, the vacancy costs less by as much.", "Only the neutral defect was calculated, though in a crystal with a gap a charged one may cost less.", "An element's sites are numbered in the order in which the structure lists them.", "The remaining notes are on the crystal's structure and ground state.", "The gap in r²SCAN+U may be too narrow, but a U on Mo or W can also open a gap in a crystal that is really a metal.", "r²SCAN+U can choose the wrong magnetic order, or give one to a crystal that really has none.", "A U can give moments to a compound with one d electron that really has none, as it does the metal SrVO₃, and VO₂, whose ions really pair."], "caution": "Some of these results are doubtful; see the notes after them.", "values": {"formation_energy_with_its_atom_put_in_its_element_eV": 3.92, "element_as": "O₂'s fitted energy", "change_of_net_moment_muB": 2.0}, "structure": {"cell": {"a": 7.653, "b": 7.739, "c": 11.097}, "sites": [["La", "4a", 0.0293, 0.0093, 0.2462], ["La", "4a", 0.1918, 0.2537, 0.5198], ["La", "4a", 0.2014, 0.2446, 0.9655], ["Mo", "4a", 0.0028, 0.499, 0.7499], ["O", "4a", 0.0103, 0.7618, 0.3813], ["O", "4a", 0.0392, 0.7479, 0.118], ["O", "4a", 0.0757, 0.2555, 0.742], ["O", "4a", 0.1277, 0.5532, 0.6112], ["O", "4a", 0.1747, 0.9652, 0.6291], ["O", "4a", 0.1927, 0.5313, 0.8692], ["O", "4a", 0.2113, 0.9625, 0.8709]], "relaxed_in": "r²SCAN+U (U = 2.7 eV on Mo)", "starting_structure": "a calculated one from the Materials Project"}, "ground_state": {"method": "r²SCAN+U", "program": "dft", "energy_above_hull_meV_per_atom": 0, "magnetic_order": "antiferromagnetic"}, "notes_on_the_results": {"notes": ["Those differ slightly, which adds to the error of any difference between the runs, and can by itself fail a check.", "Of the sites that DFT relaxed, the cheapest is O7.", "Relaxing moves the nearest atoms: 1 Mo by 0.11 Å outwards; 3 La by 0.09 to 0.42 Å outwards. The distances that shorten by 0.4 Å or more, to under 3.6 Å, are 1 La–O from 2.89 to 2.47 Å, 1 La–O from 3.04 to 2.52 Å, 1 La–Mo from 4.03 to 3.58 Å, 1 La–O from 3.49 to 2.78 Å, 1 La–O from 4.34 to 3.58 Å, 1 O–O from 3.70 to 3.16 Å and 1 more, which may include new bonds. One further O atom moves by 1.0 Å.", "The crystal's gap in r²SCAN+U is 1.66 eV, and the vacancy leaves no level deep in it, and no free electrons or holes. Its filled levels lie up to about 0.2 eV above the valence band, so any electrons that it frees lie there or lower.", "Taken as a simple anion's, the vacancy frees two electrons. A U can hold them on single atoms, so relaxations were started with them on chosen atoms, and with none chosen. In the lowest, they go mainly to 1 Mo at 2.1 Å and 1 Mo at 5.9 Å from the empty site. The moment within those atoms' spheres is 1.0 μB, against 0.5 in the crystal. Of the four starts, one ended in that state. The start on 1 Mo at 2.1 Å ended with them on 1 Mo at 2.1 Å, 0.81 eV higher. The start on 1 Mo at 2.1 Å and 1 Mo at 4.1 Å ended with them on 1 Mo at 2.1 Å and 1 Mo at 4.1 Å, 0.06 eV higher, and with a net moment of 0.0 μB in the cell against the lowest's 2.0. The start on 1 Mo at 4.1 Å and 1 Mo at 4.8 Å ended with them on 1 Mo at 2.1 Å and 1 Mo at 4.8 Å, 0.07 eV higher, and with a net moment of 0.0 μB in the cell against the lowest's 2.0. Other placements may be lower.", "A learned potential (PET-OMat) gave DFT its first guesses. It also pushed the atoms around this vacancy to look for other minima, and the lowest that it reached in that way led DFT to the same energy as another starting structure. Also relaxed: O4 from a pushed guess, at the same energy, or less, since a start of its electrons didn't finish (its largest move is O's 1.75 Å and its shortest new contact is La–O at 2.47 Å); O5, 0.06 eV higher (its largest move is O's 1.18 Å and its shortest new contact is La–O at 2.54 Å); O6 from a pushed guess, 0.12 eV higher (its largest move is O's 1.12 Å and its shortest new contact is La–O at 2.55 Å); O4 from its first guess, 0.61 eV higher; O1, 0.68 eV higher; O6 from its first guess, 0.77 eV higher; O2, 0.77 eV higher; O3, 1.11 eV higher."]}, "run_times": {"this_property": ["The learned potential PET-OMat, relaxations of a supercell with a vacancy (87 atoms, 7 defect positions): 3.0 min on 16 vCPUs (Intel Xeon).", "r²SCAN+U relaxation in a fixed cell, 46 runs (4 k-points, spin-polarised): from 1.9 min (88 atoms, 6 steps) to 15 min (87 atoms, 31 steps) on 16 vCPUs (AMD EPYC), summing to 3.6 h.", "r²SCAN+U single point, 6 runs (spin-polarised): from 17 s (44 atoms, 8 k-points) to 2.5 min (87 atoms, 16 k-points) on 16 vCPUs (AMD EPYC), summing to 10 min.", "r²SCAN+U relaxation in a fixed cell, with its SCF unconverged, 2 runs (87 atoms, 4 k-points, spin-polarised): 3.8 to 8.9 min each on 16 vCPUs (AMD EPYC).", "r²SCAN+U relaxation in a fixed cell, 2 runs (87 atoms, 4 k-points, spin-polarised, 14 steps): 27 to 32 min each on 16 vCPUs (AMD EPYC).", "r²SCAN+U relaxation in a fixed cell (87 atoms, 4 k-points, spin-polarised, 10 steps): 68 min on 32 vCPUs (Intel Xeon).", "Together these used 117 vCPU-hours.", "Its runs, timed or not, include those on the perfect crystal, but not any shared ones behind its element's energy."]}}